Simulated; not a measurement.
{"formula": "MgCr3(SO4)3(SeO4)3", "space_group": "P1", "property": "Bader charges", "method": {"name": "r²SCAN+U (U = 1 eV on Cr), with Bader's analysis of the density", "program": "our DFT code", "known_error": "In our tests on over 100 crystals, our DFT code's and VASP's mean charges of an element differed by 0.01 e in the median, and by about 0.3 e at most, in perchlorates, where our DFT code's match a calculation with all the electrons."}, "notes": ["Sites are numbered by element in the order of the structure's list, and are given only where an element's atoms differ by 0.05 e or more.", "A Bader charge is not an oxidation state: in a salt it's usually smaller, and in an alloy it also counts how the atoms share the space.", "Our own script averages the atoms' charges, and gives any maximum of the density on a bond between two like atoms of a non-metal or metalloid to those atoms.", "The remaining notes are on the crystal's structure and ground state.", "In our tests on oxides, the gap in r²SCAN with a U missed measured ones by 0.5 eV on average, and was about as often too wide as too narrow.", "r²SCAN+U can choose the wrong magnetic order, or give one to a crystal that really has none."], "values": {"mean_charges_e": {"Mg": 1.8, "Cr": 2.07, "Se": 3.05, "S": 4.14, "O": -1.23}, "charges_of_unlike_sites_e": {"Cr1": 2.03, "Cr2": 2.15, "Cr3": 2.04, "O1": -1.14, "O2": -1.12, "O3": -1.08, "O4": -1.07, "O5": -1.07, "O6": -1.08, "O7": -1.44, "O8": -1.35, "O9": -1.11, "O10": -1.32, "O11": -1.05, "O12": -1.31, "O13": -1.3, "O14": -1.11, "O15": -1.39, "O16": -1.35, "O17": -1.39, "O18": -1.11, "O19": -1.36, "O20": -1.39, "O21": -1.05, "O22": -1.44, "O23": -1.43, "O24": -1.12}, "mean_basin_volumes_Å3": {"Mg": 4.7, "Cr": 7.4, "Se": 8.1, "S": 3.4, "O": 15.3}}, "structure": {"cell": {"a": 8.305, "b": 8.326, "c": 8.826, "alpha": 90.43, "beta": 117.39, "gamma": 119.89}, "sites": [["Mg", "1a", -0.0032, 0.0017, 0.002], ["Cr", "1a", 0.5822, 0.7794, 0.3637], ["Cr", "1a", 0.5949, 0.2803, 0.8879], ["Cr", "1a", 0.9932, 0.481, 0.5064], ["Se", "1a", 0.0792, 0.6675, 0.1873], ["Se", "1a", 0.0795, 0.8808, 0.692], ["Se", "1a", 0.4979, 0.5927, 0.6883], ["S", "1a", 0.5172, 0.3979, 0.186], ["S", "1a", 0.7745, 0.095, 0.182], ["S", "1a", 0.7845, 0.1688, 0.6871], ["O", "1a", 0.0099, 0.8427, 0.8381], ["O", "1a", 0.1241, 0.6341, 0.3821], ["O", "1a", 0.1581, 0.7385, 0.6772], ["O", "1a", 0.2493, 0.4699, 0.6538], ["O", "1a", 0.2811, 0.1117, 0.7463], ["O", "1a", 0.3099, 0.7593, 0.1955], ["O", "1a", 0.3361, 0.1996, 0.1379], ["O", "1a", 0.4552, 0.5348, 0.1904], ["O", "1a", 0.4852, 0.604, 0.4971], ["O", "1a", 0.5824, 0.4245, 0.0496], ["O", "1a", 0.5934, 0.4534, 0.7478], ["O", "1a", 0.5995, 0.1081, 0.0321], ["O", "1a", 0.6227, 0.1424, 0.7352], ["O", "1a", 0.6523, 0.8011, 0.8392], ["O", "1a", 0.6543, 0.009, 0.5208], ["O", "1a", 0.6629, 0.8973, 0.1939], ["O", "1a", 0.7126, 0.456, 0.3622], ["O", "1a", 0.8849, 0.8485, 0.4939], ["O", "1a", 0.8741, 0.3585, 0.6537], ["O", "1a", 0.865, 0.2321, 0.3497], ["O", "1a", 0.9085, 0.4498, 0.0314], ["O", "1a", 0.9451, 0.1353, 0.15], ["O", "1a", 0.9604, 0.1639, 0.8312], ["O", "1a", 0.9984, 0.8114, 0.1497]], "relaxed_in": "r²SCAN+U (U = 1 eV on Cr)", "starting_structure": "a calculated one from the Materials Project"}, "ground_state": {"method": "r²SCAN+U", "program": "our DFT code", "energy_above_hull_meV_per_atom": 10, "magnetic_order": "ferromagnetic"}, "notes_on_the_results": {"notes": ["The basins leave out 4% of the cell, where the density is under 0.001 electrons per bohr³."]}, "run_times": {"this_property": ["Our DFT code, r²SCAN+U single point with Bader charges (34 atoms, 144 k-points, spin-polarised): 5.8 min on 16 vCPUs (AMD EPYC)."]}}